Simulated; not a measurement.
{"property": "binding of a point defect to a dislocation", "host": "InP", "host_structure": "zinc-blende", "dislocation": "perfect 60° dislocation", "burgers_vector": "1/2⟨110⟩, 4.18 Å long", "line": "⟨110⟩", "glide_plane": "{111}", "core": "In core", "form": "glide set, with a 5/7 ring and a single period (rings as seen along the line)", "defect": "Cd in place of In", "series": ["Substitutes for In, and its vacancy, at the perfect 60° dislocation (In core) in InP, by defect", "Cd in place of In at the dislocations of InP, by dislocation"], "definition": "The defect's energy in the perfect crystal less that at its best place found at the core, each over the same cell without it, so that a positive value means attraction. The defect is defined by the atoms added and removed, and may take any shape. The main value has the Fermi level at the middle of each method's own gap, and on each side the charge that HSE06 makes stable there, among those found. The cores' own bands keep their filling.", "cell": "A periodic cell of 576 atoms, 16.7 Å long along the line, has two straight dislocations of opposite sign. Each lies 20 Å from the nearest other, and the cell was strained to cancel its mean stress, except along the line. They were begun undissociated, and the cell is too small for widely split partials. The two cores are chemically unlike, and can carry opposite charges, which shifts each one's electrostatic potential. One dislocation takes the defect.", "method": "Plane-wave PAW DFT in our DFT code, at 0 K, with no vibrations or spin–orbit coupling. Every run has a cutoff of 330 eV (the middle of its fade, and below the program's default for many elements) and Gaussian smearing of 0.01 eV. r²SCAN relaxed the structures, at its own lattice. The values in HSE06 and a dielectric-dependent r²SCAN hybrid (10.3% exact exchange, which is 1/ε∞ in r²SCAN) are single points on those. Each supercell's energy follows our DFT code's search for lower electronic states, magnetic ones included. The reference is a perfect supercell of 576 atoms with the same length along the line. Forces are under 0.02 eV/Å, at the k-point (¼, ¼, ¼). Charged cells have Kumagai and Oba's correction, with r²SCAN's static permittivity (a mean of 12.7), and the two cells are aligned by the potential at the atoms farthest from the cores. A charge counts only where our own test finds its carriers bound to the defect, and not spread through the cell or along a core. A carrier that only a hybrid's own relaxation would trap is missed.", "search": "At the core the learned potential PET-MAD made 56 relaxations, from unlike sites and from random leaps. At each charge of the main search another learned potential relaxed 36 starts. DFT relaxed 22 structures: the lowest of those and some sites picked for their strain or bonding, and at other charges its own lowest and some with a bond opened. The perfect crystal was searched likewise, with 4 in DFT.", "known_errors": "This kind of calculation missed its small check against measurements. In Si, r²SCAN binds neutral O 44% and neutral B 90% more strongly than measured, and neutral Au 53% more weakly, though measurements average over sites. A weaker check of sites, mostly against images of nitride alloys, passed with 9 of 10: in eight cases in GaN, AlN and diamond (four from one experiment) r²SCAN puts the solute on the observed side of the core, as its size alone would, and in GaN it picks the dislocation that gathers more Al, but not the one that gathers more Mg. Binding energies in other hosts, and the charge levels, are unchecked. In 15 repeats, a cell with 1.8 times the atoms changed r²SCAN's binding by 0.025 eV (3%) on average, and by up to 0.08 eV (20%) for a charged dopant in GaAs. In 5, a longer line changed it by 0.016 eV (1%) on average. In 29 random cases, two searches from different seeds, one twice as wide and neither with exchanges of atoms, gave main values within 0.05 eV in 25. For a vacancy and an interstitial in SiC they differed by 0.6 and 0.7 eV (19 and 66%). In 6 cases the energy at some charge differed by over 0.1 eV, so the other charges and the levels are less sure. On 67 bindings in 14 semiconductors, r²SCAN in VASP differed by 0.024 eV (2%) on average, and at most by 0.18 eV (43%), for Cu in InP. That leaves out five in which VASP ended in another spin state, and those in which it gave no value. In 58 tests of r²SCAN, PBEsol and RPBE on small cells, these settings gave forces within 0.5% of those at 600 eV with the default cores.", "doubts": ["A charged defect's binding here includes the electrostatic potential of a charged line, which depends on the distance to the other core, and in a real crystal on its screening."], "charge": {"at_the_core": -1, "in_the_perfect_crystal": -1}, "binding_energy_eV": {"r²SCAN": 0.42, "HSE06": 0.45, "dielectric-dependent r²SCAN hybrid": 0.44}, "agreement": "All find attraction. They span 0.03 eV, or 7% of their mean size.", "by_charge": {"+3": {"r²SCAN at the core": "leaves holes in a band", "r²SCAN in the perfect crystal": "not calculated"}, "+1": {"r²SCAN at the core": "3 P at 2.49–2.60 Å, 0.0 μB", "r²SCAN in the perfect crystal": "leaves holes in a band"}, "0": {"r²SCAN at the core": "2 P + 1 In at 2.45–2.82 Å, 1.0 μB", "r²SCAN in the perfect crystal": "leaves holes in a band"}, "−1": {"r²SCAN at the core": "4 P at 2.59–2.68 Å, 0.0 μB", "r²SCAN in the perfect crystal": "4 P at 2.56 Å, 0.0 μB", "binding_eV": {"r²SCAN": 0.42, "HSE06": 0.45}}}, "charge_levels": {"about": "Transitions between the charges that count, in eV above the perfect crystal's valence edge, so with no shallow, hydrogen-like ones. HSE06 has only the charges that r²SCAN makes stable, or nearly so, in or near its gap, at the core or in the crystal. The core's are given only within the window in which the clean core stays neutral, as judged by the clean array's bands and by opening or forming a bond to trap two carriers, with like trials of one.", "r²SCAN": {"crystal's_gap": 1.03, "in_the_perfect_crystal": "none found", "window": [0.22, 0.89], "at_the_core": "none found", "binding_eV_with_the_Fermi_level_at_the_window's_ends": [0.48, 0.42]}, "HSE06": {"crystal's_gap": 1.36, "in_the_perfect_crystal": "none found", "window": [0.24, 1.2], "at_the_core": {"+1/−1": 0.51}, "binding_eV_with_the_Fermi_level_at_the_window's_ends": [1.0, 0.45]}}, "by_place": {"about": "r²SCAN's binding at each unlike place that it relaxed, with the charge −1 there and in the perfect crystal.", "columns": ["x from the core's middle (Å)", "y", "the clean site's volume (% over the crystal's)", "nearest atoms", "binding (eV)"], "rows": [[-1.3, -2.7, 8.0, "4 P at 2.59–2.68 Å", 0.42], [2.7, -2.7, 9.2, "4 P at 2.57–2.72 Å", 0.39], [-0.1, 1.1, 22.7, "2 P + 1 In at 2.47–2.72 Å", 0.36], [2.8, 0.9, 2.7, "3 P + 1 In at 2.48–2.82 Å", 0.12], [-1.5, 4.2, -5.5, "4 P at 2.52–2.57 Å", 0.08], [-9.7, -9.6, 0.0, "4 P at 2.56 Å", -0.01, "between the dislocations"], [-0.1, 0.9, 22.7, "3 P at 2.46–2.49 Å", -0.19]]}, "structures_in_r²SCAN": {"about": "Of the main states. Atoms are given in Å from the guest, with z along the line, and at the core y normal to {111}. The crystal's nearest neighbours are 2.56 Å apart. A Löwdin charge depends on its basis, and suits only a comparison of the two places.", "clean_core": {"period_ang": 4.18, "in_8.35_ang_of_line": {"rings_of_3_4_5_or_7_atoms": {"5": 2, "7": 6}, "atoms_without_their_four_usual_neighbours": {"In bonded to 1 In and 2 P": 2, "In bonded to 1 In and 3 P": 2}}, "shortest_and_longest_bonds_ang": {"In–P": [2.48, 2.73], "In–In": [2.75, 2.75]}, "least_and_greatest_bond_angle_deg": [92, 144]}, "at_the_core": {"ang_from_the_core's_middle": 3.0, "side": "away from the extra half-plane (stretched)", "clean_site's_Voronoi_volume_percent_over_the_crystal's": 8.0, "clean_site's_neighbours": {"P": 4}, "electron's_potential_energy_at_the_clean_site_over_the_far_atoms'_eV": -0.35, "nearest_atoms": "4 P at 2.59–2.68 Å", "ang_off_its_site": 0.06, "host_atoms_that_moved_over_0.3_bonds": 0, "Lowdin_charge_e": 1.26, "moment_added_to_the_cell_muB": 0.0, "charge_correction_eV": 0.05, "atoms": ["Cd 0.00 0.00 0.00", "P 1.44 -0.64 -2.05", "P -2.47 -0.85 -0.08", "P 1.46 -0.65 2.14", "P -0.87 2.49 -0.46", "In 1.21 3.77 -0.14", "In 1.37 -3.26 -1.96", "In -0.01 0.02 4.13", "In -2.37 -3.41 0.06", "In -0.01 0.03 -4.17", "In 1.38 -3.27 2.24", "In -3.81 -0.07 1.94", "In -2.08 3.43 1.57", "In -3.80 -0.07 -2.17", "In 4.01 0.01 -1.75", "P -0.85 2.50 3.72"]}, "in_the_perfect_crystal": {"nearest_atoms": "4 P at 2.56 Å", "ang_off_its_site": 0.0, "host_atoms_that_moved_over_0.3_bonds": 0, "Lowdin_charge_e": 1.3, "moment_added_to_the_cell_muB": 0.0, "charge_correction_eV": 0.06, "atoms": ["Cd 0.00 0.00 0.00", "P 1.21 -0.85 -2.09", "P 1.21 -0.85 2.09", "P -2.41 -0.85 0.00", "P 0.00 2.56 0.00", "In 0.02 -0.01 4.16", "In 0.02 -0.01 -4.16", "In -2.42 -3.38 0.00", "In -3.61 -0.01 2.06", "In -3.61 -0.01 -2.06", "In 1.21 -3.38 -2.10", "In -1.19 3.41 2.06", "In 1.21 -3.38 2.10", "In -1.19 3.41 -2.06", "In 2.38 3.41 0.00", "In 3.59 -0.02 -2.10", "In 3.59 -0.02 2.10"]}}, "run_times": ["r²SCAN relaxation of the host alone in the dipole's cell, with a search for lower electronic states, in our DFT code (576 atoms): 53 s on one H200.", "a search of a defect's sites and shapes, with the learned potential PET-MAD, 2 runs (576 atoms): 137 to 158 s each on 16 vCPUs (AMD EPYC, Intel Xeon).", "r²SCAN relaxation of the defect in the dipole's cell, with a search for lower electronic states, in our DFT code, 22 runs (576 atoms): 50 to 495 s each on one H100.", "relaxations with a learned potential, and not DFT, 7 runs (576 atoms): 3 to 6 s each on one shared H100.", "r²SCAN relaxation of the host after the guest has left, in the dipole's cell, with a search for lower electronic states, in our DFT code, 3 runs (576 atoms): 57 to 65 s each on one H100.", "HSE06 single point of the defect in the dipole's cell, with a search for lower electronic states, in our DFT code, 3 runs (576 atoms): 118 to 128 s each on one H100.", "HSE06 single point of the host alone in the dipole's cell, with a search for lower electronic states, in our DFT code (576 atoms): 116 s on one H100.", "r²SCAN relaxation of carriers that the clean core traps, in the dipole's cell, with a search for lower electronic states, in our DFT code, 6 runs (576 atoms): 145 to 476 s each on one H100.", "HSE06 single point of carriers that the clean core traps, in the dipole's cell, with a search for lower electronic states, in our DFT code, 3 runs (576 atoms): 125 to 128 s each on one H100.", "dielectric-dependent r²SCAN hybrid single point of the defect in the dipole's cell, with a search for lower electronic states, in our DFT code (576 atoms): 163 s on one H100.", "dielectric-dependent r²SCAN hybrid single point of the host alone in the dipole's cell, with a search for lower electronic states, in our DFT code (576 atoms): 153 s on one H100.", "r²SCAN relaxation of the host alone in the perfect supercell, with a search for lower electronic states, in our DFT code (576 atoms): 46 s on one H100.", "r²SCAN relaxation of the defect in the perfect supercell, with a search for lower electronic states, in our DFT code, 4 runs (576 atoms): 50 to 115 s each on one H100.", "HSE06 single point of the defect in the perfect supercell, with a search for lower electronic states, in our DFT code (576 atoms): 125 s on one H100.", "HSE06 single point of the host alone in the perfect supercell, with a search for lower electronic states, in our DFT code (576 atoms): 111 s on one H200.", "dielectric-dependent r²SCAN hybrid single point of the defect in the perfect supercell, with a search for lower electronic states, in our DFT code (576 atoms): 166 s on one H100.", "dielectric-dependent r²SCAN hybrid single point of the host alone in the perfect supercell, with a search for lower electronic states, in our DFT code (576 atoms): 148 s on one H200."]}